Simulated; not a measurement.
{"formula": "Ti8Ga4C3N", "space_group": "P-3m1", "property": "relaxed structure and formation energy", "method": {"name": "r²SCAN", "program": "dft", "known_error": "On alloys and other crystals with few anions or none in our tests, it missed measured formation enthalpies by 0.05 eV per atom and volumes by 1.5% on average. Its competing phases and elements may have used any of our builds. Put on one zero, their energies agreed within 0.13 meV per atom in nine of ten, but about one magnetic run in fifty ended in another state."}, "notes": ["A learned potential took the relaxation's first steps, and DFT finished it. No distortion of lower symmetry was looked for, except any that an order of spins or orbitals brings, so the crystal may be unstable against one.", "The hull is built from a list of measured and predicted phases of these elements, in the same method. Most of those were relaxed by a learned potential and then loosely by DFT, which in a few left the potential's cell as it was.", "In our tests the cohesive energies of 22 transition metals missed by 0.4 eV per atom on average, and a compound carries its elements' errors in proportion.", "The states at the Fermi level are averaged over about 0.1 eV.", "A label such as Ti1 counts that element's sites, in the structure's order.", "Our list of phases has no other structure of this formula, so none was compared."], "structure": {"cell": {"a": 3.057, "c": 26.567}, "sites": [["Ti", "2d", "1/3", "2/3", 0.0431], ["Ti", "2d", "1/3", "2/3", 0.2085], ["Ti", "2d", "1/3", "2/3", 0.5419], ["Ti", "2d", "1/3", "2/3", 0.7053], ["Ga", "2d", "1/3", "2/3", 0.3767], ["Ga", "2d", "1/3", "2/3", 0.8743], ["C", "1a", 0, 0, 0], ["C", "2c", 0, 0, 0.2515], ["N", "1b", 0, 0, 0.5]], "relaxed_in": "r²SCAN", "before_relaxation": {"source": "a calculated one, made by putting other elements into a structure from the Materials Project or the Crystallography Open Database and relaxing it with the learned potential PET-OMat", "space_group": "P-3m1", "cell": {"a": 3.067, "c": 26.838}, "sites": [["Ti", "2d", "1/3", "2/3", 0.0426], ["Ti", "2d", "1/3", "2/3", 0.2089], ["Ti", "2d", "1/3", "2/3", 0.542], ["Ti", "2d", "1/3", "2/3", 0.7057], ["Ga", "2d", "1/3", "2/3", 0.3767], ["Ga", "2d", "1/3", "2/3", 0.8742], ["C", "1a", 0, 0, 0], ["C", "2c", 0, 0, 0.2515], ["N", "1b", 0, 0, 0.5]]}}, "values": {"formation_energy_eV_per_atom": -0.97, "energy_above_hull_meV_per_atom": 1, "cohesive_energy_eV_per_atom": 5.75, "band_gap_eV": 0.0, "states_at_fermi_level_per_eV_per_atom": 0.35, "unenhanced_sommerfeld_coefficient_mJ_per_K2_per_mol_of_atoms": 0.83, "density_g_per_cm3": 5.5, "volume_Å3_per_atom": 13.43, "magnetic_order": "none", "dimensions_of_bonding": 3, "is_polar": false, "nearest_neighbours_Å": {"Ti–N": 2.09, "Ti–C": 2.1, "Ti–Ga": 2.79}, "neighbours": {"Ti1, Ti2 and Ti4": "3 C at 2.10 to 2.11 Å, 3 Ga at 2.80 to 2.82 Å and 9 Ti at 2.89 to 3.06 Å", "Ti3": "3 N at 2.09 Å, 3 Ga at 2.79 Å and 9 Ti (3 at 2.84 and 6 at 3.06 Å)", "Ga1 and Ga2": "6 Ti at 2.79 to 2.82 Å and 6 Ga at 3.06 Å [anticuboctahedron]", "C1 and C2": "6 Ti at 2.10 to 2.11 Å [CTi₆ octahedron, angles 87 to 93°]", "N": "6 Ti at 2.09 Å [NTi₆ octahedron, angles 86 to 94°]"}, "lowest_mixture_of_other_formulas": [{"formula": "Ti2GaC", "space_group": "P6_3/mmc", "share_of_atoms": 0.75, "formation_energy_eV_per_atom": -0.852, "structure_is_from": "the Materials Project"}, {"formula": "Ti2GaN", "space_group": "P6_3/mmc", "share_of_atoms": 0.25, "formation_energy_eV_per_atom": -1.325, "structure_is_from": "the Materials Project"}], "energy_above_that_mixture_meV_per_atom": 1}, "notes_on_the_results": {"notes": ["Through their 3 C, Ti1, Ti2 and Ti4 each share edges with 3 Ti, and corners with 9 Ti (Ti–C–Ti 93 to 180°). Through its 3 N, Ti3 shares edges with 3 Ti, and corners with 9 Ti (Ti–N–Ti 94 to 180°). That count leaves out Ga.", "The formation energy is relative to ω-Ti (lower in r²SCAN than its usual form), α-Ga, graphite and N₂ molecules.", "No lower state came from starting with parallel or opposed spins."]}, "run_times": {"relaxation_and_ground_state": ["The learned potential PET-MAD, first guess at the structure, which DFT may not use (16 atoms): 10 s on 4 vCPUs (AMD EPYC).", "r²SCAN single point, 3 runs (16 atoms): from 14 s (225 k-points, light settings) to 15 s (64 k-points, spin-polarised) on 4 vCPUs (AMD EPYC), summing to 43 s.", "r²SCAN single point, 8 runs: from 8 s (16 atoms, 225 k-points, spin-polarised, light settings) to 63 s (32 atoms, 144 k-points, spin-polarised, light settings) on 16 vCPUs, summing to 2.8 min.", "r²SCAN relaxation (16 atoms, 225 k-points, 4 steps): 8 s on 16 vCPUs (AMD EPYC).", "r²SCAN single point with band energies (16 atoms, 338 k-points, bands at 102 k-points): 11 s on 16 vCPUs (AMD EPYC).", "Together these used 53 vCPU-minutes."]}}